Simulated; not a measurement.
{"formula": "RbTl2F3", "space_group": "Pmc2_1", "property": "relaxed structure and formation energy", "method": {"name": "r²SCAN+rVV10", "program": "our DFT code", "known_error": "On layered crystals in our tests, it missed measured formation enthalpies by 0.08 eV per atom and volumes by 1.9% on average; but in 131 F-rich crystals, r²SCAN+rVV10, mostly without a U, made every volume smaller than the measured one, by 6% on average. Its competing phases and elements may have used any of our builds. Put on one zero, their energies agreed within 0.13 meV per atom in nine of ten, but about one magnetic run in fifty ended in another state."}, "notes": ["The values with spin–orbit coupling rest on a further run, with no atom moved. All the others leave it out. In our tests on six compounds, our DFT code and VASP differed by 0.01 eV per atom on average in the coupling's effect on the formation energy.", "The hull is built from a list of measured and predicted phases of these elements, in the same method. Most of those were relaxed by a learned potential and then loosely by DFT, which in a few left the potential's cell as it was.", "Without spin–orbit coupling, which lowers free atoms of Tl, Pb, Bi and Po, the cohesive energy is too high.", "A label such as Tl1 counts that element's sites, in the structure's order.", "The formation energy is relative to bcc Rb, hcp Tl and F₂ molecules.", "Our list of phases has no other structure of this formula, so none was compared.", "Without spin–orbit coupling, the gap in r²SCAN+rVV10 of a halide of Tl or Pb is typically about 10% too narrow.", "With spin–orbit coupling a gap in r²SCAN+rVV10 is usually too narrow, so it needn't be nearer the real one than the gap without."], "caution": "Some of these results are doubtful; see the notes after them.", "values": {"formation_energy_eV_per_atom": -2.194, "energy_above_hull_meV_per_atom": 37, "cohesive_energy_eV_per_atom": 3.56, "band_gap_eV": 2.7, "gap_is_direct": false, "least_direct_gap_eV": 2.9, "density_g_per_cm3": 7.33, "volume_Å3_per_atom": 20.82, "magnetic_order": "none", "formation_energy_with_spin_orbit_eV_per_atom": -2.141, "band_gap_with_spin_orbit_eV": 2.6, "least_direct_gap_with_spin_orbit_eV": 2.8, "dimensions_of_bonding": 2, "is_polar": true, "nearest_neighbours_Å": {"Tl–F": 2.38, "Rb–F": 2.78}, "neighbours": {"Rb": "9 F (7 at 2.78 to 2.90 and 2 at 3.62 Å), 2 Rb at 3.51 Å and 1 Tl at 3.58 Å", "Tl1": "5 F (2 at 2.53, 1 at 2.56 and 2 at 2.87 Å)", "Tl2": "3 F (1 at 2.38 and 2 at 2.42 Å) [TlF₃ trigonal pyramid]", "F1": "3 Tl (2 at 2.42 and 1 at 2.56 Å) and 1 Rb at 2.79 Å", "F2": "2 Tl at 2.53 Å (88° apart) and 4 Rb (2 at 2.86 and 2 at 2.90 Å)", "F3": "3 Tl (1 at 2.38 and 2 at 2.87 Å) and 4 Rb (2 at 2.78 and 2 at 3.62 Å)"}, "shortest_distances_of_other_pairs_Å": {"Tl–Tl": 3.51}, "lowest_mixture_of_other_formulas": [{"formula": "TlF", "space_group": "Pbcm", "share_of_atoms": 0.667, "formation_energy_eV_per_atom": -1.889, "structure_is_from": "the Materials Project"}, {"formula": "RbF", "space_group": "Fm-3m", "share_of_atoms": 0.333, "formation_energy_eV_per_atom": -2.916, "structure_is_from": "the Materials Project"}], "energy_above_that_mixture_meV_per_atom": 37}, "structure": {"cell": {"a": 3.511, "b": 10.36, "c": 6.868}, "sites": [["Rb", "2a", 0, 0.0674, 0], ["Tl", "2a", 0, 0.2764, 0.4425], ["Tl", "2b", 0.5, 0.4073, 0.8645], ["F", "2a", 0, 0.3312, 0.0791], ["F", "2b", 0.5, 0.1209, 0.3194], ["F", "2b", 0.5, 0.1908, 0.7477]], "relaxed_in": "r²SCAN+rVV10", "before_relaxation": {"source": "a calculated one from the Alexandria database", "space_group": "Pmc2_1", "cell": {"a": 3.68, "b": 11.145, "c": 7.113}, "sites": [["Rb", "2a", 0, 0.0924, 0], ["Tl", "2a", 0, 0.2483, 0.4698], ["Tl", "2b", 0.5, 0.4209, 0.931], ["F", "2a", 0, 0.3388, 0.1244], ["F", "2b", 0.5, 0.0954, 0.343], ["F", "2b", 0.5, 0.2277, 0.7844]]}}, "notes_on_the_results": {"notes": ["DFT reaches this structure both by itself and after a learned potential has taken the relaxation's first steps. No distortion of lower symmetry was looked for, except any that an order of spins or orbitals brings, so the crystal may be unstable against one.", "The crystal's relaxation moved far from the starting structure.", "Through its 5 F, Tl1 shares edges with 2 Tl, and corners with 4 Tl (Tl–F–Tl 87 to 132°). Through its 3 F, Tl2 shares corners with 6 Tl (Tl–F–Tl 87 to 132°). That count leaves out Rb.", "The strongest bonds, judged by their lengths, form layers, and the shortest contact between those is Tl–Tl at 3.76 Å.", "No moments survive from a start with parallel spins.", "The band gap is indirect, from a point near k = (0.26, 0, 0) to the zone-boundary point k = (0, 0.5, 0). The least direct gap lies at the zone-boundary point k = (0, 0.5, 0). Here k is in the reciprocal axes of the conventional cell."]}, "run_times": {"relaxation_and_ground_state": ["The learned potential PET-MAD, first guess at the structure, which DFT may not use (12 atoms): 13 s on 4 vCPUs (AMD EPYC).", "Our DFT code, r²SCAN+rVV10 single point, 3 runs (12 atoms): from 12 s (24 k-points) to 31 s (36 k-points, spin-polarised) on 4 vCPUs (Intel Xeon), summing to 74 s.", "Our DFT code, r²SCAN+rVV10 relaxation, 3 runs (12 atoms): from 20 s (24 k-points, 7 steps) to 48 s (40 k-points, 9 steps) on 4 vCPUs (Intel Xeon), summing to 91 s.", "Our DFT code, r²SCAN+rVV10 relaxation (12 atoms, 162 k-points, 2 steps): 12 s on 16 vCPUs (Intel Xeon).", "Our DFT code, r²SCAN+rVV10 single point with band energies (12 atoms, 40 k-points, bands at 79 k-points): 19 s on 16 vCPUs (Intel Xeon).", "Our DFT code, r²SCAN+rVV10 single point with band energies, 2 runs (12 atoms, 40 k-points): 25 s (bands at 19 k-points) and 25 s (bands at 14 k-points) on 4 vCPUs (Intel Xeon).", "Our DFT code, r²SCAN+rVV10+SOC single point with band energies, 2 runs (12 atoms, 24 k-points): 28 s (with a search for the band edges over many further k-points) and 30 s (bands at 14 k-points) on 16 vCPUs (Intel Xeon).", "Together these used 39 vCPU-minutes."]}}